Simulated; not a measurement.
{"formula": "Cu2MnS3", "space_group": "C2/m", "property": "electric field gradients and quadrupole couplings", "method": {"name": "r²SCAN", "program": "dft", "known_error": "In our tests on 74 crystals, none a known magnet or with a U, 83 quadrupole couplings lay typically 10% from the measured ones, but small ones can be far off, and in four salts with nearly degenerate d orbitals Fe's Mössbauer splittings were mostly 1.6 to 3 times too large."}, "notes": ["The gradients are for atoms at rest. Vzz is the tensor's principal value of largest size. A coupling is the size of eQVzz/h, for the isotope's tabulated quadrupole moment Q (Stone, IAEA, INDC(NDS)-0833, 2021). A site's number counts its element's sites in the structure's order.", "The gradients are those of the magnetic state, whose order, uneven filling of the orbitals or slight distortion can give a site a gradient or an asymmetry that the structure's symmetry forbids. Where it makes a site's atoms differ, the largest is given. An NQR line leaves out the hyperfine field of that order, which would split it.", "The remaining notes are on the crystal's structure and ground state.", "Without a U, r²SCAN can turn an insulating sulfide or selenide with moments into a metal, as r²SCAN did GaV₄S₈ in our tests, though most such metals had no gap in HSE06 either.", "r²SCAN can give a metal moments that are too large, or that the real one lacks, and can choose the wrong order."], "caution": "Some of these results are doubtful; see the notes after them.", "structure": {"cell": {"a": 17.867, "b": 3.674, "c": 6.246, "beta": 92.62}, "sites": [["Cu", "4i", 0.0356, 0, 0.1824], ["Cu", "4i", 0.2925, 0, 0.5671], ["Mn", "4i", 0.3479, 0, 0.9716], ["S", "4i", 0.0914, 0, 0.8511], ["S", "4i", 0.2456, 0, 0.2199], ["S", "4i", 0.4161, 0, 0.658]], "relaxed_in": "r²SCAN", "starting_structure": "a calculated one from the Alexandria database"}, "values": {"sites": {"Cu1": {"Vzz_1e21_V_per_m2": 2.66, "asymmetry": 0.03, "Vzz_axis": "towards a neighbouring S", "isotope": "63Cu", "quadrupole_coupling_size_MHz": 14.1, "highest_NQR_line_MHz": 7.07}, "Cu2": {"Vzz_1e21_V_per_m2": -2.5, "asymmetry": 0.22, "Vzz_axis": "towards a neighbouring S", "isotope": "63Cu", "quadrupole_coupling_size_MHz": 13.3, "highest_NQR_line_MHz": 6.7}, "Mn": {"Vzz_1e21_V_per_m2": -1.77, "asymmetry": 0.48, "isotope": "55Mn", "quadrupole_coupling_size_MHz": 14.1, "highest_NQR_line_MHz": 4.07}, "S1": {"Vzz_1e21_V_per_m2": -2.67, "asymmetry": 0.11, "isotope": "33S", "quadrupole_coupling_size_MHz": 4.48, "highest_NQR_line_MHz": 2.24}, "S2": {"Vzz_1e21_V_per_m2": -2.24, "asymmetry": 0.39, "isotope": "33S", "quadrupole_coupling_size_MHz": 3.77, "highest_NQR_line_MHz": 1.93}, "S3": {"Vzz_1e21_V_per_m2": 1.98, "asymmetry": 0.52, "isotope": "33S", "quadrupole_coupling_size_MHz": 3.33, "highest_NQR_line_MHz": 1.74}}}, "ground_state": {"method": "r²SCAN", "program": "dft", "energy_above_hull_meV_per_atom": 70, "magnetic_order": "ferromagnetic"}, "notes_on_the_results": {"notes": ["By Löwdin's projections, Cu1's d orbitals hold 9.63 electrons, and dxy + dx²−y² − (dxz + dyz)/2 − dz² is +0.02, with z along the axis of Vzz; Cu2's d orbitals hold 9.71 electrons, and dxy + dx²−y² − (dxz + dyz)/2 − dz² is +0.01, with z along the axis of Vzz. These counts move charge from anions to cations, so they compare only between sites with like neighbours, and to about 0.03 electron. A positive imbalance makes Vzz more positive, but uneven p orbitals, which aren't counted, often outweigh it.", "At Mn, S1, S2 and S3, a coarser mesh of k-points may change the gradient by up to a quarter, or by 0.04 × 10²¹ V/m² where it is small.", "The remaining notes are on the crystal's structure and ground state.", "Another structure of this formula, one from Alexandria in space group Fdd2, lies 54 meV per atom below the crystal."]}, "run_times": {"this_property": ["r²SCAN single point with electric field gradients, 2 runs (12 atoms, spin-polarised): 79 s (450 k-points) and 2.5 min (972 k-points) on 16 vCPUs (Intel Xeon).", "r²SCAN single point (12 atoms, 600 k-points, spin-polarised): 2.5 min on 16 vCPUs (Intel Xeon).", "Together these used 1.7 vCPU-hours."]}}